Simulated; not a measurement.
{"formula": "TiO", "space_group": "C2/m", "property": "surface energy and work function", "of": {"face": "(1 0 1)", "termination": "TiO, with TiO at 2.09 Å beneath it as cut"}, "method": {"name": "r²SCAN on a slab", "program": "dft", "known_error": "In our r²SCAN tests on four faces of Fe and Ni, work functions were 0.25 to 1.0 eV too low, and Fe's mean surface energy matched measurement; other magnets' are untested."}, "notes": ["The slab was started in the crystal's magnetic order, and no other was tried at the face.", "The surface stress is rough: in our test on one face of a metal, it went from 0.8 to 1.9 N/m with the mesh and the thickness.", "The cut breaks 15.6 Ti–O (1.98 to 2.15 Å) and 15.6 Ti–Ti (2.68 to 2.88 Å) bonds per nm², for the two new faces together.", "The slab's atoms weren't shaken in DFT, so any distortion that orders the orbitals at the face may have been missed. In our tests with a U on six faces whose ions have a choice of orbitals, shaking lowered two surface energies, by 12 and 23%.", "The slab is bare and stoichiometric. A learned potential (PET-OMat) chose its cut and starting positions, from which r²SCAN relaxed it. A reconstruction may have been missed, and no other thickness was tried.", "The remaining notes are on the crystal's structure and ground state.", "A real form can lie above another if it is made at high pressure or temperature. DFT can also misrank two forms, as r²SCAN puts rutile above anatase, and hcp Co above bcc.", "Without a U, r²SCAN can turn an insulating oxide or halide with moments into a metal.", "r²SCAN can give a metal moments that are too large, or that the real one lacks, and can choose the wrong order."], "caution": "Some of these results are doubtful; see the notes after them.", "structure": {"cell": {"a": 9.301, "b": 4.128, "c": 5.849, "beta": 107.59}, "sites": [["Ti", "2a", 0, 0, 0], ["Ti", "4i", 0.3416, 0, 0.6789], ["Ti", "4i", 0.3557, 0, 0.1718], ["O", "2d", 0, 0.5, 0.5], ["O", "4i", 0.1772, 0, 0.3304], ["O", "4i", 0.1742, 0, 0.8476]], "relaxed_in": "r²SCAN", "starting_structure": "a measured one from the Crystallography Open Database", "slab": {"atoms": 100, "thickness_A": 10.5, "surface_cell": {"a": 8.26, "b": 13.06, "gamma": 108.4}}}, "values": {"surface_energy_J_per_m2": 1.43, "work_function_eV": 2.71, "tensile_surface_stress_averaged_over_directions_N_per_m": 3.6, "outer_atoms_move_out_from_slab_middle_A": {"Ti": {"least": -0.22, "greatest": 0.03}, "O": {"least": 0.03, "greatest": 0.19}}}, "measured": ["Measured on TiO (phase not stated): work function 4.7 eV (photoemission spectroscopy)."], "ground_state": {"method": "r²SCAN", "program": "dft", "energy_above_hull_meV_per_atom": 55, "magnetic_order": "antiferromagnetic", "kind_of_order_is_decided_in_this_method": false}, "notes_on_the_results": {"notes": ["In r²SCAN+U (U = 1.4 eV on Ti) the crystal is a metal. Here it's relaxed and cut without the U, which our slabs keep only for closed shells, or for magnets with a clear gap. The slab's d or f electrons may still have settled in other orbitals than the crystal's, which isn't checked directly.", "The remaining notes are on the crystal's structure and ground state.", "The crystal lies 55 meV per atom above another structure of this formula, one from the Materials Project in space group P-62m.", "The magnetic order is undecided, since the lowest states are too close to rank with confidence."]}, "run_times": {"this_property": ["The learned potential PET-OMat, first guess at the structure, which DFT may not use (20 atoms): 8 s on 4 vCPUs (AMD EPYC).", "The learned potential PET-OMat, screening and relaxations of candidate slabs, 5 runs: from 10 s (at most 96 atoms) to 3.6 min (at most 96 atoms, 10 faces) on 16 vCPUs, summing to 8.5 min.", "r²SCAN relaxation in a fixed cell, 4 runs (spin-polarised, cell with vacuum): from 58 min (80 atoms, 20 k-points, 8 steps) to 1.9 h (100 atoms, 15 k-points, 8 steps) on 16 vCPUs (AMD EPYC), summing to 5.7 h.", "r²SCAN relaxation in a fixed cell (40 atoms, 40 k-points, spin-polarised, cell with vacuum, 6 steps): 53 min on 32 vCPUs (AMD EPYC).", "r²SCAN single point, 5 runs (spin-polarised): from 5.3 min (40 atoms, 504 k-points) to 39 min (100 atoms, 35 k-points, cell with vacuum) on 32 vCPUs (AMD EPYC), summing to 2.3 h.", "r²SCAN single point, 5 runs (spin-polarised): from 2.9 min (20 atoms, 924 k-points) to 34 min (40 atoms, 77 k-points, cell with vacuum) on 16 vCPUs (AMD EPYC), summing to 58 min.", "r²SCAN relaxation in a fixed cell, with its SCF unconverged (40 atoms, 40 k-points, spin-polarised, cell with vacuum): 15 min on 16 vCPUs (AMD EPYC).", "Together these used 214 vCPU-hours.", "These runs were for 4 cuts of its faces together."]}}